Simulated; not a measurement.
{"formula": "Y3Co2Ge4", "space_group": "C2/m", "property": "magnetic ground state among collinear orders", "method": {"name": "r²SCAN", "program": "dft", "known_error": "On metals of V to Ni other than oxides and halides in our tests, it told rightly whether a magnet has a net moment or is an antiferromagnet in 82 of 96, made strong magnets' net moments 14% too large on average, and gave moments to 13 of 22 that have no magnetic order. Its competing phases and elements may have used any of our builds. Put on one zero, their energies agreed within 0.13 meV per atom in nine of ten, but about one magnetic run in fifty ended in another state."}, "notes": ["The moments are spins alone, and a site's is that within a sphere whose radius is about 0.4 of its atom's shortest bond.", "A label such as Y1 counts that element's sites, in the structure's order.", "A crystal with this formula and space group has been made, but this one began from another, predicted structure, and needn't have the same arrangement of atoms.", "r²SCAN puts the magnetic metals Cr, Fe and Co too low in energy beside many of their compounds, so one that has been made can seem unstable, most of all where that element is among its competing phases.", "Plain r²SCAN's moments in the antiferromagnetic metals that we tested were about right where the measured ones are large, but 1 to 2 μB too high where those are about 2 μB or less. Plain r²SCAN also gives moments, small or large, to many metals that have no magnetic order."], "caution": "Some of these results are doubtful; see the notes after them.", "values": {"magnetic_order": "antiferromagnetic", "kind_of_order_is_decided_in_this_method": true, "net_moment_μB_per_formula_unit": 0.0, "site_moments_μB": {"Y1": [0.09, -0.09], "Y2": [0.03, -0.03], "Co": [1.08, -1.08]}, "list_of_orders": [{"order": "the ground state's order (spins opposed in none of the Co–Co pairs at 4.07 Å, all at 4.63 Å, none at 4.70 Å and none at 4.71 Å)", "energy_meV_per_magnetic_atom": -45}, {"order": "spins opposed in none of the Co–Co pairs at 4.07 Å, none at 4.63 Å, none at 4.70 Å and all at 4.71 Å", "energy_meV_per_magnetic_atom": -26}, {"order": "spins opposed in none of the Co–Co pairs at 4.07 Å, all at 4.63 Å, none at 4.70 Å and all at 4.71 Å (0.8 μB on Co)", "energy_meV_per_magnetic_atom": -14.2}, {"order": "spins opposed in none of the Co–Co pairs at 4.07 Å, all at 4.63 Å, all at 4.70 Å and none at 4.71 Å (0.8 μB on Co)", "energy_meV_per_magnetic_atom": -7.2}, {"order": "spins opposed in all of the Co–Co pairs at 4.07 Å, none at 4.63 Å, none at 4.70 Å and half at 4.71 Å", "energy_meV_per_magnetic_atom": -5.9}, {"order": "parallel spins (0.8 μB on Co)", "energy_meV_per_magnetic_atom": 0}]}, "structure": {"cell": {"a": 10.817, "b": 4.075, "c": 8.154, "beta": 101.52}, "sites": [["Y", "2a", 0, 0, 0], ["Y", "4i", 0.3383, 0, 0.3449], ["Co", "4i", 0.3937, 0, 0.7216], ["Ge", "4i", 0.06, 0, 0.377], ["Ge", "4i", 0.2824, 0, 0.926]], "relaxed_in": "r²SCAN", "starting_structure": "a calculated one from the Alexandria database"}, "ground_state": {"method": "r²SCAN", "program": "dft", "energy_above_hull_meV_per_atom": 84}, "notes_on_the_results": {"notes": ["By their coarse meshes of k-points, the list's energies can be several meV off.", "Another structure of this formula, one from the Materials Project in space group C2/m too but with its atoms arranged differently, lies 63 meV per atom below the crystal.", "Spins are parallel out to 4.08 Å, and opposed in half of the Co–Co pairs at 4.66 Å and in none at 4.73 Å.", "This is the lowest state found from 13 collinear starts. The list's distances and energies, per Co, are from rougher runs with fewer k-points, on the structure relaxed from parallel spins. With the two compared states relaxed and with the full k-points, this state lies 49 meV per Co below parallel spins. The list leaves out further states, from −6.6 up."]}}